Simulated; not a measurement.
{"what": "One Ar atom of 50 eV hits bare TiN(100), at 30° from the normal, as an ion from a plasma would", "aimed_at": "point 2 of an evenly scattered sequence, travelling at 36° from the x axis", "series": "Other records change one of the energy, the projectile, the angle, the aim and the surface.", "method": "Born–Oppenheimer dynamics on r²SCAN forces from plane-wave PAW DFT in VASP, at a cutoff of 400 eV, with the PAW files Ti_sv_GW, N_GW_new and Ar_GW, the Γ point, Gaussian smearing of 0.2 eV and no dipole correction. Our script moved the atoms by velocity Verlet, with a varying time step. The slab was relaxed in r²SCAN, to forces of 0.03 eV/Å, and starts at rest, with no thermal or zero-point motion. The Ar arrives as a neutral atom with 50 eV far from the surface, and stands for an ion that has been neutralised on its way in. The atoms at the slab's back are on weak springs, with friction and a mass of at least 16 daltons, so that they take up the shock as a deep solid would. Atoms over 5.3 Å to the side of the first contact have a weaker friction, which takes up what would have spread sideways, unless the projectile has touched them or they're off their sites. Spin-polarised states are tried as atoms come loose, but only for H and for those with two or more unpaired electrons when free, and not always for fast ones, which can be taken out from 1 Å beyond a bond's length. If a trial's state is lower, and the atom or group that gains the moment is loose, that gets the difference back as motion, having been pulled back by too high a state. Otherwise the difference is lost. Whatever comes clear of the slab is taken out of the cell, and its energy is corrected for the rest of its way by calculating it and the slab apart. The run ends 60 fs after the last atom had 1 eV or was on its way out, or at a limit of time or steps. It goes on for up to 510 fs after the hardest collision while a halogen, or a projectile heavier than He, is driven in and most of the energy is potential, since it may then rebound. This one first stopped at 285 fs, and was continued in case a displaced atom had been slow only at its turning point. If a bond has changed, an atom other than H is over 2 Å from its place, or the slab has gained or lost an atom, it's then relaxed with its back held, which is a sudden quench.", "surface": "The slab was cut from the bulk crystal, with 4 atomic layers. The lowest 2 are held at the bulk's places. For this impact it was repeated sideways, to 2.5 times the area and thickened by 2.1 Å of its crystal. The cell is Ti₁₀₀N₁₀₀, over 178 Å², and 8.5 Å thick. Here only 40 atoms count as its back, and the rest are free.", "known_errors": "This is one trajectory, and no yield or mean. The first collision changes smoothly with the aim and the energy, but what leaves and what damage stays can change wholly with a shift of a few tenths of an Å, as a real surface's vibrations would bring. The surface is undamaged, where one under a plasma is soon disordered. The electrons stay in their ground state, so an ion's neutralisation energy and any heating of the electrons are left out. Along the part of its path that lies no more than 1 Å outside the slab, Lindhard and Scharff's formula puts the projectile's loss to them at 1.6 eV (3% of its energy), which is only a rough guide for so slow an atom. The usual cells' sizes and frictions were tested with the learned potential NEP89 and a ZBL repulsion, on 780 impacts of Ar at 25 to 75 eV on 13 surfaces, against cells of about 800 to 1,500 atoms, which for the amorphous ones were wider but no deeper. The projectile's fate was the same in 97%, and the energy that it kept differed by a mean 0.4% of the impact's. Where either cell lost an atom off its top, both lost as many in about 70%. The counts of broken bonds differed by 28% of their mean. This sort of impact hasn't been checked against measurements.", "depths": "Depths count down from the host's top, which is the highest atom of its own elements in the slab at rest, outside any loose molecule, and are negative above that. Bonds are judged by distance.", "first_atoms_near_the_line_of_flight_in_r²SCAN": [{"atom": "N", "depth_Å": 0.0, "off_the_line_by_Å": 1.39, "bonded_to": "5 Ti", "its_shortest_bond_Å": 2.12, "Bader_charge_e": -1.77}, {"atom": "Ti", "depth_Å": 0.18, "off_the_line_by_Å": 1.21, "bonded_to": "5 N", "its_shortest_bond_Å": 1.99, "Bader_charge_e": 1.83}, {"atom": "Ti", "depth_Å": 0.18, "off_the_line_by_Å": 1.78, "bonded_to": "5 N", "its_shortest_bond_Å": 1.99, "Bader_charge_e": 1.83}, {"atom": "N", "depth_Å": 0.0, "off_the_line_by_Å": 1.28, "bonded_to": "5 Ti", "its_shortest_bond_Å": 2.12, "Bader_charge_e": -1.77}], "outcome_in_r²SCAN": "The Ar is reflected, and keeps 6.86 eV (13.7% of its energy). Nothing else leaves within 537 fs. No bond is left broken or new.", "the_trajectory_in_r²SCAN": {"fs": 537, "steps": 245, "the_projectile's_greatest_depth_Å": -0.26, "its_closest_approaches_Å": {"N": 1.55, "Ti": 1.59}, "what_came_clear": [{"what": "Ar", "through": "the top", "clear_after_fs": 146, "kinetic_energy_far_away_eV": 6.86, "degrees_from_the_normal": 12, "turned_by_degrees": 141, "cost_of_the_rest_of_its_way_when_taken_out_eV": 0.03}], "greatest_kinetic_energy_of_one_of_the_slab's_atoms_eV": {"Ti": {"in_the_trajectory": 8.46, "from_a_head-on_collision_of_two_free_atoms": 49.59}, "N": {"in_the_trajectory": 8.24, "from_a_head-on_collision_of_two_free_atoms": 38.44}}, "where_the_energy_is_at_the_end_eV": {"the_motion_of_all_that_left": 6.86, "the_motion_of_all_that_stayed": 7.54, "potential_energy": 7.13, "taken_up_by_friction": 27.65, "lost_by_the_total's_error": 0.82}, "some_steps": {"columns": ["fs", "the projectile's depth, Å", "its kinetic energy, eV", "its nearest atom, Å", "the slab's kinetic energy, eV", "the potential energy, eV"], "rows": [[0.8, -3.94, 50.03, "N 4.05", 0.0, -0.03], [5.0, -3.38, 50.01, "N 3.45", 0.0, -0.03], [9.2, -2.81, 49.83, "N 2.87", 0.0, 0.13], [13.4, -2.25, 48.85, "N 2.33", 0.02, 1.11], [17.7, -1.7, 45.17, "N 1.91", 0.34, 4.48], [22.2, -1.17, 37.05, "N 1.77", 2.19, 10.72], [26.4, -0.79, 25.77, "Ti 1.59", 5.53, 18.71], [27.5, -0.7, 23.05, "Ti 1.59", 6.94, 20.0], [47.1, -0.27, 3.39, "N 2.14", 23.14, 23.34], [83.0, -1.0, 4.31, "N 2.06", 11.32, 32.25], [118.7, -2.89, 6.71, "N 3.04", 18.46, 20.22], [141.5, -4.17, 6.89, "N 3.63", 20.72, 16.19], [182.0, null, null, null, 14.6, 18.91], [517.2, null, null, null, 7.81, 7.66]]}}, "the_hardest_collision": {"about": "The step with the greatest force on the projectile, before anything had left. Its potential energy counts from the slab at rest and the projectile far away, and is a single point in each method on r²SCAN's structures. ", "fs": 26.4, "depth_Å": -0.79, "nearest_atom": "Ti", "distance_Å": 1.59, "r²SCAN_force_eV_per_Å": 40.4, "the_projectile's_kinetic_energy_eV": 25.77, "potential_energy_eV": {"r²SCAN": 18.71, "r²SCAN+rVV10": 18.49, "PBEsol": 17.49, "RPBE": 19.34}, "the_methods'_spread": "1.85 eV, which is 4% of the impact's energy"}, "starting_structure": {"about": "36 atoms at and beneath the first contact, relaxed in r²SCAN. All places are in Cartesian Å, with x and y from the aim, and z from the host's top. The line of flight crosses x = y = 0 at z = 1.98.", "cell": [[12.673, 4.224, 0.0], [-4.224, 12.673, 0.0], [0.0, 0.0, 22.5]], "atoms": ["N 0.04 -0.63 0.00", "N -2.07 1.49 0.00", "N 2.15 1.49 0.00", "N -2.07 -2.74 0.00", "N 2.15 -2.74 0.00", "N 0.04 3.60 0.00", "N -4.18 -0.63 0.00", "N 4.27 -0.63 0.00", "N 0.04 -4.85 0.00", "Ti 0.04 1.49 -0.18", "Ti -2.07 -0.63 -0.18", "Ti 2.15 -0.63 -0.18", "Ti 0.04 -2.74 -0.18", "Ti -2.07 3.60 -0.18", "Ti -4.18 1.49 -0.18", "Ti 2.15 3.60 -0.18", "Ti -4.18 -2.74 -0.18", "Ti 4.27 1.49 -0.18", "N 0.04 1.49 -2.16", "N -2.07 -0.63 -2.16", "N 2.15 -0.63 -2.16", "N 0.04 -2.74 -2.16", "N -2.07 3.60 -2.16", "N -4.18 1.49 -2.16", "Ti 0.04 -0.63 -2.18", "Ti -2.07 1.49 -2.18", "Ti 2.15 1.49 -2.18", "Ti -2.07 -2.74 -2.18", "Ti 2.15 -2.74 -2.18", "Ti 0.04 3.60 -2.18", "Ti -4.18 -0.63 -2.18", "Ti 0.04 1.49 -4.26", "Ti -2.07 -0.63 -4.26", "Ti 2.15 -0.63 -4.26", "N 0.04 -0.63 -4.28", "N -2.07 1.49 -4.28"]}, "run_times": ["r²SCAN relaxation in VASP, 2 runs (200 atoms): 3,911 to 8,617 s each on 32 vCPUs (AMD EPYC).", "single points of a free atom or molecule in VASP, in several spin states (r²SCAN) (1 atoms): 32 s on 16 vCPUs (AMD EPYC).", "a leg of a r²SCAN trajectory in VASP, 12 runs (201 atoms): 4,880 to 14,231 s each on 32 vCPUs (AMD EPYC, Intel Xeon).", "r²SCAN relaxation in VASP, after an impact (200 atoms): 9,876 s on 32 vCPUs (Intel Xeon).", "single points in VASP (r²SCAN, r²SCAN+rVV10, PBEsol, RPBE), 2 runs (200 to 201 atoms): 2,294 to 2,329 s each on 32 vCPUs (AMD EPYC).", "single points of a free atom or molecule in VASP, in several spin states (r²SCAN, r²SCAN+rVV10, PBEsol, RPBE) (1 atoms): 54 s on 16 vCPUs (AMD EPYC).", "r²SCAN single point in VASP, with Bader's charges by critic2 (200 atoms): 1,158 s on 32 vCPUs (AMD EPYC)."]}